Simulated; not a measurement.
{"formula": "CdZnTeSe", "space_group": "R3m", "property": "phonon spectrum", "method": {"name": "harmonic phonons by finite displacements in r²SCAN+rVV10", "program": "The DFT code for the forces and phonopy 4.13 for the interpolation, with our own scripts for the force constants and sums", "known_error": "In our tests of r²SCAN on insulators without moments, the highest optical frequency at Γ, without any longitudinal shift, was typically 1.3% from the measured one (91 crystals) and the entropy at 298 K 1.2% (62), with nine in ten within about 6 and 4%, but one soft polar mode was 30% too low."}, "notes": ["The force constants are from frozen waves at 8 distinct wavevectors, on a superlattice that is at least 17 Å across.", "The LO–TO splitting is from Born charges and ε∞ found by perturbation theory with r²SCAN.", "The optical frequencies at Γ are without the shift of the longitudinal modes.", "The sums over the modes are given whether or not the crystal survives to each temperature, and leave out anharmonicity and thermal expansion.", "An instability between the calculated wavevectors could be missed, as could a weak one to a uniform strain.", "The Debye temperature is that of a Debye spectrum with the same mean frequency, and can lie far from the usual one, which rests on the sound waves.", "The dispersion's lines are in the reciprocal axes of the conventional cell, and run from Γ up to the wave that doubles the primitive cell. A point with * is interpolated, which is least sure for the lowest branches, and can make a real mode imaginary. At ζ = 0 the longitudinal modes have their shift for that direction.", "Wavevectors q are in the reciprocal axes of the conventional cell.", "The values leave out spin–orbit coupling.", "The remaining notes are on the crystal's structure and ground state.", "Without spin–orbit coupling, a narrow gap in r²SCAN+rVV10 of a compound of Sb, Te, Hg or Tl can be too wide as well as too narrow.", "With spin–orbit coupling a gap in r²SCAN+rVV10 is usually too narrow, so it needn't be nearer the real one than the gap without."], "values": {"has_imaginary_modes": false, "highest_frequency_cm-1": 230, "optical_frequencies_at_gamma_cm-1": [38, 38, 134, 153, 173, 173, 177, 177, 209], "highest_longitudinal_frequency_at_gamma_cm-1": 230, "frequencies_at_zone_boundary_cm-1": {"q = (0, 0, 3/2)": [26, 26, 36, 36, 83, 96, 171, 172, 172, 177, 177, 230], "q = (0, 1/2, 1)": [35, 36, 50, 50, 130, 146, 157, 175, 178, 182, 185, 206], "q = (1/2, 0, 1/2)": [41, 52, 58, 68, 120, 128, 159, 174, 175, 181, 190, 211]}, "dispersion_cm-1": {"(ζ, 0, 0)": {"ζ = 0": [0, 0, 0, 38, 38, 134, 153, 173, 176, 177, 207, 209], "ζ = 3/8*": [38, 47, 51, 65, 108, 140, 149, 174, 180, 180, 193, 208], "ζ = 3/4": [38, 42, 48, 64, 90, 115, 157, 174, 177, 182, 191, 216], "ζ = 9/8*": [23, 39, 42, 50, 68, 110, 161, 174, 176, 179, 186, 223], "ζ = 3/2": [35, 36, 50, 50, 130, 146, 157, 175, 178, 182, 185, 206]}, "(ζ, ζ, 0)": {"ζ = 0": [0, 0, 0, 38, 38, 134, 153, 173, 176, 177, 207, 209], "ζ = 1/6*": [31, 49, 57, 64, 86, 135, 146, 176, 178, 183, 196, 207], "ζ = 1/4": [42, 55, 65, 71, 112, 138, 146, 172, 178, 182, 194, 208], "ζ = 1/3*": [45, 54, 61, 73, 124, 135, 152, 169, 177, 182, 194, 207], "ζ = 1/2": [35, 36, 50, 50, 130, 146, 157, 175, 178, 182, 185, 206]}, "(0, 0, ζ)": {"ζ = 0": [0, 0, 0, 38, 38, 137, 162, 173, 173, 177, 177, 230], "ζ = 3/8*": [8, 8, 25, 38, 38, 132, 164, 173, 173, 177, 177, 230], "ζ = 3/4*": [16, 16, 38, 38, 49, 121, 168, 173, 173, 177, 177, 230], "ζ = 9/8*": [23, 23, 37, 37, 70, 107, 171, 173, 173, 177, 177, 230], "ζ = 3/2": [26, 26, 36, 36, 83, 96, 171, 172, 172, 177, 177, 230]}}, "density_of_states": {"bin_width_cm-1": 20, "percent_of_modes": [0, 7, 20, 8, 2, 4, 8, 9, 17, 16, 8, 1]}, "mean_frequency_cm-1": 127, "mean_frequency_by_element_cm-1": {"Cd": 99, "Zn": 141, "Te": 115, "Se": 152}, "debye_temperature_of_the_mean_frequency_K": 243, "widest_gap_cm-1": 0, "zero_point_energy_meV_per_atom": 23.6, "vibrational_free_energy_meV_per_atom": {"50 K": 22, "100 K": 15, "200 K": -11, "298 K": -49, "600 K": -210, "1000 K": -482}, "vibrational_entropy_J_per_K_mol_atoms": {"50 K": 7.6, "100 K": 17.8, "200 K": 32.4, "298 K": 41.8, "600 K": 58.9, "1000 K": 71.6}, "isochoric_heat_capacity_J_per_K_mol_atoms": {"50 K": 10.7, "100 K": 18.5, "200 K": 23.0, "298 K": 24.0, "600 K": 24.7, "1000 K": 24.9}, "isochoric_specific_heat_at_298_K_J_per_g_K": 0.25, "mean_on_site_force_constant_N_per_m": {"Cd": 86, "Zn": 90, "Te": 121, "Se": 124}, "rms_displacement_along_one_axis_at_298_K_Å": {"Cd": 0.141, "Zn": 0.13, "Te": 0.113, "Se": 0.121}, "rms_displacement_along_one_axis_at_0_K_Å": {"Cd": 0.047, "Zn": 0.05, "Te": 0.04, "Se": 0.045}, "rms_displacement_by_axis_at_298_K_Å": {"Cd": {"c": 0.137, "perpendicular to c": 0.143}, "Zn": {"c": 0.131, "perpendicular to c": 0.129}, "Te": {"c": 0.115, "perpendicular to c": 0.111}, "Se": {"c": 0.116, "perpendicular to c": 0.124}}}, "structure": {"cell": {"a": 4.308, "c": 21.078}, "sites": [["Cd", "3a", 0, 0, 0], ["Zn", "3a", 0, 0, 0.4918], ["Te", "3a", 0, 0, 0.8666], ["Se", "3a", 0, 0, 0.3761]], "relaxed_in": "r²SCAN+rVV10", "starting_structure": "a calculated one from the Alexandria database"}, "ground_state": {"method": "r²SCAN+rVV10", "program": "dft", "energy_above_hull_meV_per_atom": 32, "magnetic_order": "none"}, "notes_on_the_results": {"notes": ["The zone's boundary is listed only where a wave doubles the cell. The softest mode there has 33% of its kinetic energy on Cd, 30% on Te, 20% on Se and 18% on Zn, and moves the atoms mostly perpendicular to c.", "The spectrum has no gap wider than 6 cm⁻¹."]}, "run_times": {"this_property": ["r²SCAN+rVV10 single point, 9 runs (4 atoms, 256 k-points): 14 to 29 s each on 4 vCPUs (AMD EPYC), summing to 3.5 min.", "r²SCAN+rVV10 single point, 48 runs: from 10 s (8 atoms, 128 k-points) to 1.7 min (16 atoms, 64 k-points) on 16 vCPUs, summing to 22 min.", "r²SCAN DFPT permittivity and Born charges with their ground state (4 atoms, 196 k-points, 784-point k-mesh for the density and further k-points of its own for the field's response): 2.0 min on 4 vCPUs (AMD EPYC).", "phonopy, phonon spectrum and thermal properties from given force constants (4 atoms): 2 s on 4 vCPUs (AMD EPYC).", "phonopy, phonon density of states from given force constants (4 atoms): 2 s on 4 vCPUs (AMD EPYC).", "phonopy, phonon dispersion from given force constants (4 atoms): 2 s on 4 vCPUs (AMD EPYC).", "Together these used 6.2 vCPU-hours."]}}